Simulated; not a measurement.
{"formula": "CaCuAs", "space_group": "P-6m2", "property": "band gap", "method": {"name": "HSE06, without phonons or spin–orbit coupling", "program": "dft", "known_error": "In our tests HSE06 closed several narrow gaps, of up to 0.3 eV, and an optical one of 0.75 eV. A zero can also be false where the real crystal has a lower symmetry."}, "caution": "The crystal's structure or ground state is in some doubt; see the notes after the results.", "structure": {"cell": {"a": 4.105, "c": 4.141}, "sites": [["Ca", "1a", 0, 0, 0], ["Cu", "1d", "1/3", "2/3", 0.5], ["As", "1f", "2/3", "1/3", 0.5]], "relaxed_in": "r²SCAN", "starting_structure": "a calculated one from the Alexandria database"}, "values": {"band_gap_eV": 0.0}, "ground_state": {"method": "r²SCAN", "program": "dft", "energy_above_hull_meV_per_atom": 43, "band_gap_eV": 0.0, "magnetic_order": "none"}, "notes_on_the_results": {"notes": ["The remaining notes are on the crystal's structure and ground state.", "The crystal lies 43 meV per atom above another structure of this formula, one from the Materials Project in space group P6_3/mmc."]}, "run_times": {"this_property": ["HSE06 single point with band energies (3 atoms, 7×7×7 k-mesh, bands at 3 k-points): 9 s on 16 vCPUs (AMD EPYC)."]}}